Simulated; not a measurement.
{"formula": "CaBiO3", "space_group": "R3", "property": "lattice thermal conductivity", "of": {"temperature_K": 600}, "method": {"name": "the phonons' Boltzmann equation with three-phonon, four-phonon and isotope scattering, and wave-like tunnelling between branches, on forces from r²SCAN", "program": "The DFT code, phono3py 4.13 and FourPhonon 1.3, with our own scripts for the force constants", "known_error": "In our test of r²SCAN near 300 K on 7 crystals with such strongly damped phonons, it was typically a factor of 1.4 from the measured value, and mostly too low."}, "notes": ["The crystal is taken as perfectly ordered, and any mixing of its elements on one kind of site, as in a solid solution, would usually lower the conductivity, and greatly if their masses differ widely.", "The conductivity is a mean over directions, for the perfect lattice as it is at 0 K, whether or not that survives to this temperature.", "The force constants were fitted to the forces in 142 randomly displaced supercells, with Born charges found by perturbation theory with r²SCAN.", "The strongest bonds set the cubic forces' share, which says little of a loosely held atom.", "The carriers' medians are weighted by the heat that each mode carries, and that of the free path needn't be the product of the other two. These medians follow whichever modes still carry the heat, so more scattering can raise them.", "Branches are counted from the lowest at each wavevector.", "The phonons' mesh has 1,089 wavevectors, and a listed mode's share of the heat is that of all its equivalent wavevectors together. The modes nearest Γ also stand for the longer waves that the mesh misses, so their shares, and those of the lowest frequencies, depend on the mesh.", "Tunnelling between branches is in the conductivity, and is left out of the shares of the heat and of the medians.", "The grains' walls are taken to scatter every phonon. The values by axis within one grain have the bulk crystal's tunnelling.", "An element's sites are numbered in the order in which the structure lists them.", "Wavevectors q are in the reciprocal axes of the conventional cell.", "The vibrations are calculated without spin–orbit coupling, which can shift them with such heavy atoms.", "The remaining notes are on the crystal's structure and ground state.", "The gap in r²SCAN is typically 20 to 30% too narrow, by our tests."], "caution": "Some of these results are doubtful; see the notes after them.", "structure": {"cell": {"a": 5.881, "c": 14.836}, "sites": [["Ca", "3a", 0, 0, 0], ["Ca", "3a", 0, 0, 0.2218], ["Bi", "3a", 0, 0, 0.5028], ["Bi", "3a", 0, 0, 0.7159], ["O", "9b", 0.0677, 0.3403, 0.7813], ["O", "9b", 0.0711, 0.6801, 0.2821]], "relaxed_in": "r²SCAN", "starting_structure": "a calculated one from the Open Quantum Materials Database"}, "values": {"conductivity_W_per_m_K": 1.9, "conductivity_by_axis_W_per_m_K": {"a": 2.0, "b": 2.0, "c": 1.9}, "isotopically_pure_conductivity_W_per_m_K": 1.9, "conductivity_in_100_nm_grains_W_per_m_K": 1.6, "conductivity_by_axis_within_one_100_nm_grain_W_per_m_K": {"a": 1.6, "b": 1.6, "c": 1.5}, "frequency_below_which_heat_is_carried_in_100_nm_grains_cm-1": {"50%": 45, "90%": 190}, "percent_of_heat_by_the_lowest_three_branches_in_100_nm_grains": 80, "lattice_thermal_diffusivity_mm2_per_s": 0.73, "isochoric_heat_capacity_MJ_per_m3_K": 2.66, "heat_carriers": {"median_free_path_nm": 25, "median_speed_km_per_s": 2.4, "median_lifetime_ps": 8.2, "percent_of_heat_capacity_that_carries_half_the_heat": 0.37}, "frequency_below_which_heat_is_carried_cm-1": {"50%": 42, "90%": 159}, "percent_of_heat_by_frequency_cm-1": {"0 to 25": 25, "25 to 50": 40, "50 to 75": 20, "75 to 100": 2, "100 to 125": 2, "125 to 150": 1, "150 to 175": 2, "175 to 200": 2, "200 to 225": 2, "over 225": 5}, "percent_of_heat_by_branch": {"1": 32, "2": 29, "3": 24, "4": 1, "5": 1, "6": 1, "7 to 30": 11}, "modes_that_carry_the_most_heat": [{"branch": 3, "at": "q = (1/11, 0, 0)", "equivalent_wavevectors": 6, "frequency_cm-1": 31, "speed_km_per_s": 5.0, "lifetime_ps": 14, "percent_of_heat": 5.8}, {"branch": 1, "at": "q = (1/11, 0, 0)", "equivalent_wavevectors": 6, "frequency_cm-1": 15, "speed_km_per_s": 2.6, "lifetime_ps": 50, "percent_of_heat": 5.7}, {"branch": 2, "at": "q = (1/11, 0, 0)", "equivalent_wavevectors": 6, "frequency_cm-1": 17, "speed_km_per_s": 2.8, "lifetime_ps": 38, "percent_of_heat": 5.0}, {"branch": 1, "at": "q = (1/11, 0, 1/3)", "equivalent_wavevectors": 6, "frequency_cm-1": 23, "speed_km_per_s": 2.4, "lifetime_ps": 39, "percent_of_heat": 4.2}, {"branch": 1, "at": "q = (0, 1/11, 1/3)", "equivalent_wavevectors": 6, "frequency_cm-1": 24, "speed_km_per_s": 2.4, "lifetime_ps": 39, "percent_of_heat": 4.2}, {"branch": 3, "at": "q = (1/11, 0, 1/3)", "equivalent_wavevectors": 6, "frequency_cm-1": 44, "speed_km_per_s": 4.3, "lifetime_ps": 8.9, "percent_of_heat": 3.0}, {"branch": 3, "at": "q = (0, 0, 1/3)", "equivalent_wavevectors": 2, "frequency_cm-1": 31, "speed_km_per_s": 4.0, "lifetime_ps": 21, "percent_of_heat": 2.8}, {"branch": 3, "at": "q = (0, 1/11, 1/3)", "equivalent_wavevectors": 6, "frequency_cm-1": 45, "speed_km_per_s": 4.2, "lifetime_ps": 7.5, "percent_of_heat": 2.5}], "heat_capacity_weighted_anharmonic_linewidth_percent_of_frequency": 6.9, "cubic_forces_at_classical_thermal_displacements_percent_of_harmonic": 24, "four_phonon_percent_of_heat_carrying_phonons_scattering": 14, "tunnelling_percent_of_conductivity": 28}, "ground_state": {"method": "r²SCAN", "program": "dft", "energy_above_hull_meV_per_atom": 0, "magnetic_order": "none"}, "notes_on_the_results": {"notes": ["The conductivity would be 12% higher without four-phonon scattering, and unchanged in the relaxation-time approximation.", "Our own correction for the longest sound waves, which phono3py's mesh samples poorly, gives 12% of the conductivity.", "Tunnelling isn't calculated again for the mean values without four-phonon scattering, with one isotope of each element and in grains, but is held at 0.54 W/(m K).", "By the fitted force constants, the lowest optical mode at Γ is 97 cm⁻¹, moving the atoms mostly perpendicular to c, with 92% of its kinetic energy on Bi (60% on Bi1 and 32% on Bi2); and the lowest mode of the waves that double the cell, at q = (1/2, 0, 1/2), is 62 cm⁻¹, moving the atoms mostly perpendicular to c, with 82% of its kinetic energy on Bi (63% on Bi1 and 18% on Bi2) and 13% on O.", "At 600 K its phonons are strongly damped. Heat then also shifts their frequencies, which is left out, and can change the value by a third or more.", "A separate calculation of its harmonic spectrum, by frozen waves, found no imaginary mode at its own wavevectors."]}, "run_times": {"this_property": ["Drawing of randomly displaced supercells: 2 s on 4 vCPUs (AMD EPYC).", "r²SCAN single point, 120 runs: from 11 s (30 atoms, 6 k-points) to 29 s (50 atoms, 6 k-points) on 4 vCPUs (AMD EPYC), summing to 41 min.", "r²SCAN single point, 26 runs: from 10 s (50 atoms, 2×2×2 k-mesh) to 16 s (50 atoms, 12 k-points) on 16 vCPUs (AMD EPYC), summing to 5.3 min.", "r²SCAN DFPT permittivity and Born charges with their ground state (10 atoms, 100 k-points, further k-points of its own for the field's response): 15 s on 16 vCPUs (AMD EPYC).", "phono3py and FourPhonon, phonon Boltzmann transport with three-phonon scattering and randomly sampled four-phonon processes, after a fit of force constants to given forces (10 atoms, 1,089 three-phonon q-points): 4.7 min on 16 vCPUs (AMD EPYC).", "Together these used 5.4 vCPU-hours."]}}